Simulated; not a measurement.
{"formula": "Pr2WC2", "space_group": "P4_2/mnm", "property": "plasma frequency and Fermi velocity", "method": {"name": "r²SCAN", "program": "Our DFT code and BoltzTraP2 26.3.1", "known_error": "In our tests on 28 metals, its plasma frequencies missed the measured ones by 13% in the median and were mostly too high, most of all in the magnets Fe and FeSn, at 1.7 and 2.6 times the measured."}, "notes": ["BoltzTraP2 interpolated the bands from 942 irreducible k-points. The sums over the Fermi surface are at 300 K, without spin–orbit coupling. The plasma frequency is Drude's, unscreened. All electrons are taken to have one mean free path λ, which isn't calculated. Correlations that make electrons heavier are left out.", "The remaining notes are on the crystal's structure and ground state.", "Pr is calculated as trivalent, with its 4f electrons held in the core, so their moment and levels are left out. Its PAW file is pslibrary's, regenerated with an added f projector that was set by agreement with VASP.", "The ground state's values with spin–orbit coupling are our DFT code's without it, plus the changes that VASP finds in r²SCAN, since our DFT code can't add it with our PAW files that hold 4f electrons in the core."], "values": {"plasma_frequency_eV": 2.36, "rms_fermi_velocity_1e5_m_per_s": 2.56, "resistivity_times_mean_free_path_1e-16_ohm_m2": 25.8, "lowest_plasma_frequency_eV": 1.51, "highest_plasma_frequency_eV": 2.68, "resistivity_times_mean_free_path_along_best_axis_1e-16_ohm_m2": 20.9, "resistivity_times_mean_free_path_along_worst_axis_1e-16_ohm_m2": 49.4}, "structure": {"cell": {"a": 5.835, "c": 10.541}, "sites": [["Pr", "8j", 0.1956, 0.1956, 0.3433], ["W", "4f", 0.177, 0.177, 0], ["C", "4c", 0, 0.5, 0], ["C", "4e", 0, 0, 0.1389]], "relaxed_in": "r²SCAN", "starting_structure": "a calculated one from the Materials Project"}, "ground_state": {"method": "r²SCAN", "program": "our DFT code", "energy_above_hull_meV_per_atom": 0, "magnetic_order_without_4f_moments": "none"}, "notes_on_the_results": {"notes": ["The plasma frequency is 2.68 eV in the ab plane and 1.51 along c, with a root mean square of 2.36. On their own k-mesh, these sums have 0.58 states per eV and atom at the Fermi level.", "The resistivity times λ is 20.9 × 10⁻¹⁶ Ω m² in the ab plane and 49.4 along c, with a harmonic mean of 25.8."]}, "run_times": {"this_property": ["Our DFT code, r²SCAN single point with band energies, 9 runs (20 atoms, 128 k-points): from 11 s (bands at 30 k-points) to 62 s (bands at 942 k-points) on 16 vCPUs (AMD EPYC), summing to 5.1 min.", "BoltzTraP2, band interpolation and Boltzmann transport, 5 runs (20 atoms, 7 bands): from 2 s (30 irreducible k-points) to 7 s (942 irreducible k-points) on 4 vCPUs (AMD EPYC), summing to 19 s.", "Together these used 83 vCPU-minutes."]}}